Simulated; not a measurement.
{"formula": "InSBr", "space_group": "P3m1", "property": "Bader charges", "method": {"name": "r²SCAN+rVV10, with Bader's analysis of the density", "program": "our DFT code", "known_error": "In our tests on over 100 crystals, our DFT code's and VASP's mean charges of an element differed by 0.01 e in the median, and by about 0.3 e at most, in perchlorates, where our DFT code's match a calculation with all the electrons."}, "notes": ["A Bader charge is not an oxidation state: in a salt it's usually smaller, and in an alloy it also counts how the atoms share the space.", "Our own script averages the atoms' charges, and gives any maximum of the density on a bond between two like atoms of a non-metal or metalloid to those atoms.", "The remaining notes are on the crystal's structure and ground state.", "The gap in r²SCAN+rVV10 is typically 20 to 30% too narrow, by our tests."], "values": {"mean_charges_e": {"In": 1.44, "S": -0.88, "Br": -0.56}, "mean_basin_volumes_Å3": {"In": 15.6, "S": 29.4, "Br": 33.3}}, "structure": {"cell": {"a": 3.834, "c": 6.15}, "sites": [["In", "1a", 0, 0, 0], ["S", "1b", "1/3", "2/3", 0.1959], ["Br", "1c", "2/3", "1/3", 0.7019]], "relaxed_in": "r²SCAN+rVV10", "starting_structure": "a calculated one from the Alexandria database"}, "ground_state": {"method": "r²SCAN+rVV10", "program": "our DFT code", "energy_above_hull_meV_per_atom": 0, "magnetic_order": "none"}, "run_times": {"this_property": ["Our DFT code, r²SCAN+rVV10 single point with Bader charges (3 atoms, 576 k-points): 7 s on 4 vCPUs (Intel Xeon)."]}}